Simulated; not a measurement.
{"step": "Ru(cymene)(chd)* → Ru(cyclo[C(C(CH3)2)CHCHC(CH3)CHCH])(chd)* + H*", "covered_by": "H*, 16 in the cell, or 10.1 a nm²", "abbreviations": {"cymene": "p-cymene, C10H14", "chd": "1,3-cyclohexadiene, C6H8"}, "face": "Ru(0001)", "about": "Part of a network of reactions for the thermal atomic layer deposition of Ru on itself. The slab was cut from the crystal at rev-vdW-DF2's lattice (a = 2.711, c = 4.276 Å), and is 6.4 Å thick, with its lowest 50% of atoms held. In rev-vdW-DF2's tests of this slab with Cl, CO and an adatom, a finer k-mesh than the energies' moved an energy of adsorption by up to 0.01 eV (0.5%), a wider cell (where the site was the same) by 0.01 eV (0.6%), and more held layers by 0.07 eV (3.3%), where the percentages are of those energies' mean size.", "method": "Plane-wave PAW DFT in our DFT code. rev-vdW-DF2 made the structures and vibrations, from starts that learned potentials proposed, and r²SCAN+rVV10, optB88-vdW and RPBE are single points on those structures. optB88-vdW is close kin to rev-vdW-DF2, so their agreement shows little. RPBE has no dispersion, so it binds large fragments too weakly, to the slab and to each other. A star marks what is adsorbed. Energies are electronic, with no zero-point energy unless they say so. PET-MAD ran with D3 dispersion. The slab is Ru100, with its lowest 50 atoms held, in a cell of 1.59 nm² by 27.5 Å, with a dipole correction. Its k-mesh is 2×2 shifted for structures and 3×3 shifted for energies, which are extrapolated from a Gaussian smearing of 0.2 eV. Each energy had a search for lower electronic states. rev-vdW-DF2's also tested for a magnet, and the other methods have spin only where it found one. In a bond or a structure the slab's atoms are marked (s) and the layer's (l), and z is from the slab's highest atom under the layer alone. Atoms count as bonded within 1.22 times the sum of their covalent radii plus 0.1 Å, and hollows of different stacking aren't told apart. Wavenumbers are with the slab held still, so by the reduced mass the stretch of a bond to one of its atoms is too low, by up to about half where that atom is much the lighter. The layer is held still too, so the stretch of a heavy atom's bond to one of its light atoms can be several times too low. The layer's copies are spectators, and whatever the equation names is added to them. Every structure has that same count, which stay whole on the slab but are arranged anew, and its energy is taken against the layer alone, as its own search arranged it, which needn't be the lowest way. What is added can squeeze the spectators into the rest of a small cell, which can cost more than on a wide face at this coverage. Only a metal atom that is added, bare or in a complex, may bond to spectators, and not if one of its ligands is their like. Any other bond to one counts as another species, and so as another step. Whether such a layer would form, or last at a process's temperature, isn't tested here. Each reactant and product is at its lowest found, in a cell of its own with the whole layer. But Ru(cymene)(chd)* was sought by landing the free molecule, so a lower form may lie behind a barrier. A path may pass through such a form, and the values still count from the given one.", "the_layer_alone_in_rev-vdW-DF2": {"copies_by_their_bonds": {"H to 3 Ru": 16}}, "search": "The learned potential PET-MAD began 18 scans and 40 guesses with the bonds half made, tried tops in 64 further arrangements of the spectators, and refined the lowest. DFT tried 3 of its lowest paths, and a lower one may exist. Moves between sites, of the spectators too, are taken to be faster than the step.", "known_errors": ["Against 15 barriers of small molecules on Ru, Rh, Ir and NiAl, derived from measurements (three are those of functionals that match molecular beams, one of them RPBE), the mean absolute error was 0.41 eV (46% of the mean size) in rev-vdW-DF2, 0.50 (55%) in r²SCAN+rVV10, 0.35 (39%) in optB88-vdW and 0.16 (18%) in RPBE. On average rev-vdW-DF2 put the 7 from the gas 0.56 eV (77%) too low, the 5 splittings on the surface 0.29 eV (31%) too low and the 3 recombinations 0.28 eV (22%) too high. In rev-vdW-DF2, 29 differences between them of over 0.2 eV (0.87 on average) were 58% off, and 86% had the right sign. So rev-vdW-DF2 missed our pass mark (0.2 eV and 25%, with differences under 50% off and 85% right in sign). RPBE met it. Trends between faces are barely tested. No measured case had a halogen, a precursor or a large ligand, or was on Mo or a silicide.", "In all 26 whole reactions that were checked against tabulated enthalpies (of metal halides, carbonyls and RuO₄), all four methods put the way from the gaseous precursor to the film too far uphill, by a mean 1.6 to 1.9 eV a molecule (47% to 57% of the mean size). Their spread doesn't show this error, and how it's shared among the steps is unknown.", "That check is of clean faces. Among spectators only two values were checked, water's binding among O on Ru and CO's barrier to burning among O on Rh (with 0.44 of a layer, against the measured 0.5), and the mean absolute error was 0.18 eV (20% of the mean size) in rev-vdW-DF2, 0.33 (37%) in r²SCAN+rVV10, 0.18 (21%) in optB88-vdW and 0.27 (30%) in RPBE. These are too few for a pass.", "A lower arrangement may exist. A fragment that is no step's reactant has seldom had such a start.", "Of 161 random states and tops on covered faces, a search twice as long from another seed found one lower by over 0.1 eV for 29 (18%), by 1.12 eV at most, and only a higher one for 25. It found one for 1 of the 2 that had none.", "In 14 random cases with no spin in the narrower cells, VASP's r²SCAN+rVV10 gave the saddles' heights over their two ends within 0.008 eV of this program's on average (1.0% of their mean size), and 0.04 eV at worst."], "outcome": "The top is a saddle that was converged on DFT's forces, with a negative curvature along its mode. DFT relaxations from its two sides gave the structures before and after it. Those could stop at 0.05 eV/Å, so either may be a shelf and no true minimum.", "top_above_the_reactants_eV": {"covered": {"rev-vdW-DF2": 0.32, "r²SCAN+rVV10": 0.32, "optB88-vdW": 0.42, "RPBE": 0.54, "range": "0.22 eV, 55% of their mean size (0.10 eV without RPBE)"}, "clean": {"rev-vdW-DF2": 0.25, "r²SCAN+rVV10": 0.25, "optB88-vdW": 0.34, "RPBE": 0.44}}, "top_above_the_free_molecule_eV": {"covered": {"rev-vdW-DF2": -1.09, "r²SCAN+rVV10": -1.57, "optB88-vdW": -0.98, "RPBE": 2.05, "range": "3.62 eV, 254% of their mean size (0.59 eV without RPBE)", "signs": "differ, but only by RPBE's"}, "clean": {"rev-vdW-DF2": -1.58, "r²SCAN+rVV10": -2.09, "optB88-vdW": -1.42, "RPBE": 1.48}}, "rise_of_the_top_from_the_clean_face_eV": {"rev-vdW-DF2": 0.49, "r²SCAN+rVV10": 0.52, "optB88-vdW": 0.44, "RPBE": 0.57, "range": "0.13 eV, 26% of their mean size (0.08 eV without RPBE)", "signs": "agree"}, "rates": {"about": "By transition-state theory, at kT/h over the highest in free energy of the top and the two sides, with no tunnelling, diffusion or count of equivalent paths. Where two fragments meet, a constant is per site, and is to be multiplied by both coverages. The adsorbate's atoms vibrate harmonically on a rigid slab, with imaginary modes and those under 50 cm⁻¹ raised to that, which understates the entropy of what is loosely bound. They leave out the layer's own vibrations and the entropy of its arrangements. The products apart have no energy here, so no rise to them is counted.", "°C": [200, 300, 400], "forward": {"rev-vdW-DF2_zero_point_change_to_the_top_eV": -0.14, "rev-vdW-DF2_prefactor_over_the_top_at_300_°C_per_s": "3.9e+12", "log10_rate_constant_per_s": {"rev-vdW-DF2": [10.5, 10.9, 11.3], "r²SCAN+rVV10": [10.6, 11.0, 11.3], "optB88-vdW": [9.5, 10.1, 10.5], "RPBE": [8.2, 9.0, 9.6], "range": [2.4, 2.0, 1.7], "range_without_RPBE": [1.1, 0.9, 0.8]}}, "from_the_gas": {"about": "Of an ideal gas that is trapped at every collision, and then either leaves or takes this step, on 15 sites a nm². It assumes a free way to where the path begins, which may be a ready hole in the layer, so the real chance may be orders of magnitude lower.", "collisions_per_site_and_s_at_10_Pa": [4500.0, 4100.0, 3800.0], "log10_chance_per_collision_if_the_way_in_is_free": {"rev-vdW-DF2": [0.0, 0.0, 0.0], "r²SCAN+rVV10": [0.0, 0.0, 0.0], "optB88-vdW": [0.0, 0.0, 0.0], "RPBE": [-26.3, -22.7, -20.1], "range": [26.3, 22.7, 20.1], "range_without_RPBE": [0.0, 0.0, 0.0]}}}, "in_rev-vdW-DF2": {"apart": {"Ru(cymene)(chd)*": "C to 1 Ru (×3); H to 1 Ru", "H*": "H to 3 Ru"}, "along_the_path": {"before": {"eV_against_the_top_on_the_structures_mesh": -0.33, "parting_C12–H13_Å": 1.15, "bonded": "C to 1 Ru (×3); H to 1 Ru"}, "top": {"eV_against_the_top_on_the_structures_mesh": 0.0, "parting_C12–H13_Å": 1.52, "bonded": "C to 1 Ru (×4); H to 1 Ru"}, "after": {"eV_against_the_top_on_the_structures_mesh": -0.47, "parting_C12–H13_Å": 2.38, "bonded": "C to 1 Ru (×4); H to 3 Ru"}}, "at_the_top": {"bonds_to_the_slab_Å": {"C6–Ru(s)": [2.39], "C9–Ru(s)": [2.26], "C12–Ru(s)": [2.42], "H13–Ru(s)": [1.69], "C22–Ru(s)": [2.26]}, "own_bonds_Å": {"Ru1–C6": 2.3, "C2–C6": 1.52, "Ru1–C7": 2.25, "C6–C7": 1.45, "Ru1–C9": 2.31, "C7–C9": 1.46, "Ru1–C11": 2.25, "C9–C11": 1.47, "C11–C12": 1.48, "C12–C14": 1.52, "C12–C18": 1.53, "Ru1–C22": 2.3, "C11–C22": 1.47, "Ru1–C24": 2.25, "C6–C24": 1.45, "C22–C24": 1.46, "Ru1–C26": 2.14, "Ru1–C28": 2.14, "C26–C28": 1.43, "Ru1–C30": 2.16, "C28–C30": 1.43, "C30–C32": 1.52, "C32–C35": 1.54, "Ru1–C38": 2.15, "C26–C38": 1.44, "C35–C38": 1.52}, "bader_charge_e": -0.14, "bader_charges_e": {"Ru1": 0.62, "C2": 0.03, "C6": -0.13, "C7": -0.14, "C9": -0.18, "C11": -0.08, "C12": -0.06, "C14": 0.02, "C18": 0.02, "C22": -0.18, "C24": -0.14, "C26": -0.11, "C28": -0.1, "C30": -0.1, "C32": 0.06, "C35": 0.06, "C38": -0.1}, "work_function_eV": {"the_layer_alone": 5.28, "with_it": 4.0}, "wavenumbers_cm-1": "824i 29 47 53 69 81 83 100 130 141 151 155 171 192 207 234 236 245 271 283 292 330 363 366 371 381 413 417 427 453 457 478 517 540 548 560 572 608 643 728 778 782 793 814 830 839 855 858 859 865 887 917 921 931 939 981 985 995 1000 1006 1036 1037 1049 1056 1095 1100 1122 1129 1137 1158 1220 1221 1234 1237 1270 1283 1296 1309 1341 1348 1350 1360 1382 1384 1398 1408 1409 1411 1418 1421 1429 1431 1443 1444 1453 1784 2900 2907 2913 2915 2923 2944 2962 2970 2976 2987 2993 3003 3005 3020 3022 3061 3067 3070 3074 3085 3087", "to_the_nearest_spectators_Å": ["H13–H(l) 2.25", "H3–H(l) 2.36", "H25–H(l) 2.41"], "structure_Å": "Ru1 0.00 0.00 4.04; C2 2.63 -1.45 2.92; H3 3.54 -0.98 2.52; H4 2.67 -1.39 4.01; H5 2.64 -2.51 2.62; C6 1.38 -0.77 2.37; C7 0.11 -1.47 2.34; H8 0.11 -2.54 2.52; C9 -1.17 -0.80 2.22; H10 -2.05 -1.39 2.48; C11 -1.25 0.67 2.30; C12 -2.56 1.36 2.43; H13 -3.59 1.56 1.33; C14 -2.48 2.76 3.03; H15 -3.46 3.25 2.97; H16 -1.76 3.42 2.53; H17 -2.20 2.68 4.10; C18 -3.61 0.53 3.16; H19 -3.27 0.33 4.19; H20 -3.84 -0.42 2.66; H21 -4.56 1.09 3.22; C22 0.02 1.40 2.22; H23 0.04 2.46 2.48; C24 1.29 0.68 2.33; H25 2.19 1.27 2.52; C26 -0.36 1.02 5.88; H27 -0.91 1.96 5.92; C28 -1.03 -0.24 5.90; H29 -2.12 -0.31 5.96; C30 -0.17 -1.37 5.69; H31 -0.67 -2.33 5.51; C32 1.16 -1.46 6.41; H33 1.00 -1.81 7.45; H34 1.78 -2.24 5.93; C35 1.88 -0.10 6.40; H36 2.87 -0.19 5.91; H37 2.08 0.25 7.43; C38 1.06 0.94 5.66; H39 1.57 1.88 5.44; Ru(s) 1.54 -0.88 -0.01; Ru(s) -1.19 -0.90 -0.04; Ru(s) -2.53 1.46 0.01; Ru(s) 0.19 1.49 -0.04; H(l) -5.27 3.02 1.02; H(l) 4.25 0.70 1.01; H(l) 2.88 3.03 1.02"}}, "notes": ["In RPBE the reactant lies above the free molecule at this structure, so barriers and rates from that state mean little there."], "doubts": ["The barrier to getting through the layer from the gas has no estimate here, and may be what limits this step."], "run_times": ["a search for a fragment's layers with the learned potential PET-MAD (138 atoms): 2,236 s on 16 vCPUs (AMD EPYC).", "anneals by molecular dynamics, and relaxations with a learned potential, and not DFT (116 atoms): 110 s on one shared H100.", "relaxations with a learned potential, and not DFT (116 atoms): 1 s on one shared H100.", "rev-vdW-DF2 relaxation of a slab in our DFT code, 5 runs (116 atoms): 65 to 158 s each on 16 vCPUs (AMD EPYC).", "rev-vdW-DF2 single point on a slab in our DFT code, with a search for lower electronic states, 4 runs (116 to 155 atoms): 39 to 2,110 s each on 16 vCPUs (AMD EPYC, Intel Xeon).", "a search for a fragment's poses with the learned potential PET-MAD (139 atoms): 688 s on 16 vCPUs (AMD EPYC).", "a search for a step's saddles with the learned potential PET-MAD, 2 runs (139 to 155 atoms): 743 to 1,989 s each on 16 vCPUs (AMD EPYC, Intel Xeon).", "a search for a fragment's poses among spectators with the learned potential PET-MAD (155 atoms): 618 s on 16 vCPUs (AMD EPYC).", "rev-vdW-DF2 search for a saddle and its ends in our DFT code, with the learned potential PET-MAD choosing the steps (155 atoms): 2,108 s on 16 vCPUs (AMD EPYC).", "r²SCAN+rVV10 single point on a slab in our DFT code, with a search for lower electronic states, 2 runs (116 to 155 atoms): 326 to 501 s each on 16 vCPUs (AMD EPYC).", "optB88-vdW single point on a slab in our DFT code, with a search for lower electronic states, 2 runs (116 to 155 atoms): 128 to 489 s each on 16 vCPUs (AMD EPYC, Intel Xeon).", "RPBE single point on a slab in our DFT code, with a search for lower electronic states, 2 runs (116 to 155 atoms): 71 to 196 s each on 16 vCPUs (AMD EPYC).", "rev-vdW-DF2 force constants of an adsorbate by finite differences in our DFT code, 7 runs (155 atoms): 1,397 to 5,382 s each on 16 vCPUs (AMD EPYC, Intel Xeon)."]}